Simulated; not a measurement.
{"formula": "YPd9Au2", "space_group": "P4/mmm", "property": "relaxed structure and formation energy", "method": {"name": "r²SCAN", "program": "dft", "known_error": "On alloys and other crystals with few anions or none in our tests, it missed measured formation enthalpies by 0.05 eV per atom and volumes by 1.5% on average. Its competing phases and elements may have used any of our builds. Put on one zero, their energies agreed within 0.13 meV per atom in nine of ten, but about one magnetic run in fifty ended in another state."}, "notes": ["A learned potential took the relaxation's first steps, and DFT finished it. No distortion of lower symmetry was looked for, except any that an order of spins or orbitals brings, so the crystal may be unstable against one.", "The values with spin–orbit coupling rest on a further run, with no atom moved. All the others leave it out.", "The hull is built from a list of measured and predicted phases of these elements, in the same method. Most of those were relaxed by a learned potential and then loosely by DFT, which in a few left the potential's cell as it was.", "In our tests the cohesive energies of 22 transition metals missed by 0.4 eV per atom on average, and a compound carries its elements' errors in proportion.", "The states at the Fermi level are averaged over about 0.1 eV.", "A label such as Pd1 counts that element's sites, in the structure's order.", "The formation energy is relative to hcp Y (ferromagnetic in r²SCAN, unlike the real metal; the moments lower that metal by about 40 meV per Y atom), fcc Pd (ferromagnetic in r²SCAN, unlike the real metal; the moments lower that metal by about 10 meV per Pd atom) and fcc Au.", "Our list of phases has no other structure of this formula, so none was compared."], "values": {"formation_energy_eV_per_atom": -0.329, "energy_above_hull_meV_per_atom": 18, "cohesive_energy_eV_per_atom": 4.32, "band_gap_eV": 0.0, "states_at_fermi_level_per_eV_per_atom": 0.92, "unenhanced_sommerfeld_coefficient_mJ_per_K2_per_mol_of_atoms": 2.17, "density_g_per_cm3": 12.39, "volume_Å3_per_atom": 16.09, "magnetic_order": "none", "list_of_orders": [{"order": "parallel spins", "energy_meV_per_magnetic_atom": -0.9}, {"order": "no moments", "energy_meV_per_magnetic_atom": 0}], "formation_energy_with_spin_orbit_eV_per_atom": -0.332, "band_gap_with_spin_orbit_eV": 0.0, "states_at_fermi_level_with_spin_orbit_per_eV_per_atom": 0.91, "dimensions_of_bonding": 3, "is_polar": false, "nearest_neighbours_Å": {"Pd–Au": 2.79, "Pd–Pd": 2.8, "Y–Pd": 2.84}, "neighbours": {"Y": "12 Pd (4 at 2.84 and 8 at 2.89 Å) [cuboctahedron]", "Pd1": "4 Y at 2.84 Å and 8 Pd at 2.89 Å [cuboctahedron]", "Pd2": "4 Au at 2.79 Å and 8 Pd (4 at 2.81 and 4 at 2.84 Å) [cuboctahedron]", "Pd3": "8 Pd (4 at 2.80 and 4 at 2.81 Å) and 4 Au at 2.84 Å [cuboctahedron]", "Pd4": "8 Pd (2 at 2.80, 4 at 2.84 and 2 at 2.89 Å), 2 Au at 2.82 Å and 2 Y at 2.89 Å [cuboctahedron]", "Au": "12 Pd (4 at 2.79, 4 at 2.82 and 4 at 2.84 Å) [cuboctahedron]"}, "shortest_distances_of_other_pairs_Å": {"Au–Au": 3.88}, "lowest_mixture_of_other_formulas": [{"formula": "YPd6Au2", "space_group": "P4_2/mnm", "share_of_atoms": 0.75, "formation_energy_eV_per_atom": -0.463, "structure_is_from": "Alexandria"}, {"formula": "Pd", "share_of_atoms": 0.25}], "energy_above_that_mixture_meV_per_atom": 18}, "structure": {"cell": {"a": 4.01, "c": 12.007}, "sites": [["Y", "1a", 0, 0, 0], ["Pd", "1c", 0.5, 0.5, 0], ["Pd", "2e", 0, 0.5, 0.5], ["Pd", "2h", 0.5, 0.5, 0.3359], ["Pd", "4i", 0, 0.5, 0.1732], ["Au", "2g", 0, 0, 0.3386]], "relaxed_in": "r²SCAN", "before_relaxation": {"source": "a calculated one from the Alexandria database", "space_group": "P4/mmm", "cell": {"a": 4.054, "c": 12.101}, "sites": [["Y", "1a", 0, 0, 0], ["Pd", "1c", 0.5, 0.5, 0], ["Pd", "2e", 0, 0.5, 0.5], ["Pd", "2h", 0.5, 0.5, 0.3361], ["Pd", "4i", 0, 0.5, 0.1731], ["Au", "2g", 0, 0, 0.3383]]}}, "notes_on_the_results": {"notes": ["The relaxed crystal is itself among the listed phases, one from Alexandria.", "This is the lowest state found from ten collinear starts. The list's distances and energies, per magnetic atom, are from rougher runs with fewer k-points, on the structure relaxed from parallel spins. With the two compared states relaxed and with the full k-points, the lowest of them loses its moments. The atoms that count as magnetic here are 4/9 of the Pd."]}, "run_times": {"relaxation_and_ground_state": ["The learned potential PET-MAD, first guess at the structure, which DFT may not use (12 atoms): 15 s on 4 vCPUs (Intel Xeon).", "r²SCAN single point, 16 runs (12 atoms): from 13 s (243 k-points, light settings) to 32 s (243 k-points, spin-polarised, light settings) on 4 vCPUs (AMD EPYC), summing to 6.0 min.", "r²SCAN single point, 9 runs (spin-polarised): from 10 s (12 atoms, 243 k-points, light settings) to 24 s (24 atoms, 98 k-points, light settings) on 16 vCPUs (AMD EPYC), summing to 2.5 min.", "r²SCAN relaxation (12 atoms, 196 k-points, 5 steps): 8 s on 16 vCPUs (AMD EPYC).", "r²SCAN single point with band energies (12 atoms, 256 k-points, bands at 115 k-points): 11 s on 16 vCPUs (AMD EPYC).", "r²SCAN single point with density of states (12 atoms, 147 k-points, 1,176-point k-mesh for the density of states): 10 s on 16 vCPUs (AMD EPYC).", "r²SCAN+SOC single point with density of states (12 atoms, 147 k-points, 1,176-point k-mesh for the density of states): 34 s on 16 vCPUs (AMD EPYC).", "Together these used 82 vCPU-minutes."]}}